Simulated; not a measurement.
{"formula": "Hf5Si3", "space_group": "P6_3/mcm", "property": "surface energy and work function", "of": {"face": "(0 0 0 1)", "terminations": ["Hf3Si3, with 2 Hf at 1.37 Å beneath it as cut", "2 Hf, with Hf3Si3 at 1.37 Å beneath it as cut"]}, "method": {"name": "r²SCAN on a slab", "program": "dft", "known_error": "In our r²SCAN tests, work functions were 0.2 eV too low on average and up to 0.7 (37 faces of 16 crystals), and five elements' mean surface energies within 21% of measurement; compounds' are untested."}, "notes": ["The surface stress is rough: in our test on one face of a metal, it went from 0.8 to 1.9 N/m with the mesh and the thickness.", "The cut breaks 26.1 Hf–Hf (2.74 to 3.39 Å) and 22.4 Hf–Si (2.79 to 2.95 Å) bonds per nm², for the two new faces together.", "The slab's two sides differ, so its energy and stress are their means, and any pair of numbers is in the order of the terminations.", "The slab is bare and stoichiometric. A learned potential (PET-OMat) chose its cut and starting positions, from which r²SCAN relaxed it, with its middle held. A reconstruction may have been missed, and no other thickness was tried.", "The values leave out spin–orbit coupling."], "structure": {"cell": {"a": 7.863, "c": 5.479}, "sites": [["Hf", "4d", "1/3", "2/3", 0], ["Hf", "6g", 0.2529, 0, 0.25], ["Si", "6g", 0.6096, 0, 0.25]], "relaxed_in": "r²SCAN", "starting_structure": "a calculated one from the Materials Project", "slab": {"atoms": 32, "thickness_A": 11.0, "surface_cell": {"a": 7.86, "b": 7.86, "gamma": 120.0}}}, "values": {"mean_surface_energy_J_per_m2": 2.05, "work_function_eV": [4.15, 3.03], "mean_tensile_surface_stress_averaged_over_directions_N_per_m": 2.1, "outer_atoms_move_out_from_slab_middle_A": [{"Hf": -0.17, "Si": 0.01}, {"Hf": -0.03}]}, "ground_state": {"method": "r²SCAN", "program": "dft", "energy_above_hull_meV_per_atom": 38, "magnetic_order": "none"}, "notes_on_the_results": {"notes": ["Another cut of this face gives 2.05 J/m²."]}, "run_times": {"this_property": ["The learned potential PET-OMat, first guess at the structure, which DFT may not use (16 atoms): 7 s on 4 vCPUs (Intel Xeon).", "The learned potential PET-OMat, screening and relaxations of candidate slabs, 3 runs (at most 112 atoms): from 68 s (1 face) to 2.7 min (11 faces) on 16 vCPUs (AMD EPYC), summing to 5.1 min.", "r²SCAN relaxation in a fixed cell, 2 runs (32 atoms, cell with vacuum, 5 steps): 1.7 min (25 k-points) and 2.2 min (35 k-points) on 4 vCPUs (AMD EPYC).", "r²SCAN relaxation in a fixed cell, 3 runs (cell with vacuum): from 79 s (48 atoms, 20 k-points, 5 steps) to 3.2 min (48 atoms, 20 k-points, 6 steps) on 16 vCPUs (AMD EPYC), summing to 6.4 min.", "r²SCAN single point, 5 runs: from 22 s (16 atoms, 588 k-points) to 12 min (32 atoms, 336 k-points) on 4 vCPUs, summing to 23 min.", "r²SCAN single point (64 atoms, 28 k-points, cell with vacuum): 5 s on one H100 GPU.", "r²SCAN single point, 3 runs (cell with vacuum): from 46 s (32 atoms, 70 k-points) to 2.8 min (48 atoms, 42 k-points) on 16 vCPUs, summing to 4.7 min.", "Together these used 6.1 vCPU-hours and 5 s of an H100.", "These runs were for 5 cuts of its faces together."]}}